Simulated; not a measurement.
{"material": "amorphous Zn₅₈Si₃₀W₁₂ oxide", "nominal_atomic_percent": {"O": 60.63, "Si": 11.81, "W": 4.72, "Zn": 22.83}, "how_its_cells_were_made": "The learned potential PET-MAD-S 1.6 cooled 6 melts of about 101 atoms (starting temperature 3500 to 4000 K) at 78 to 87 K/ps, with its pressure corrected to DFT's, to 45% of their starting temperature, and then to 300 K in a few ps. VASP, in r²SCAN+rVV10 without spin, then relaxed each glass's atoms and volume at 0 K. Springs kept the hot anions from pairing. So fast a quench leaves more disorder than a real glass has, and the composition may really crystallise or unmix.", "cell": "Number 5 of 6. One cell's values scatter about the glass's.", "atoms_in_the_cell": {"O": 60, "Si": 11, "W": 5, "Zn": 23}, "structure": {"method": "A learned potential's quench, last relaxed in r²SCAN+rVV10 by our DFT code.", "cubic_cell_side_angstrom": 10.833, "positions_angstrom": {"O": [[8.99, 9.17, 1.06], [4.63, 10.77, 6.39], [3.69, 6.97, 8.69], [7.45, 5.97, 7.94], [4.33, 6.8, 4.1], [3.42, 6.8, 0.85], [3.1, 1.69, 8.92], [2.78, 9.05, 4.24], [0.96, 8.49, 2.34], [8.11, 8.11, 3.61], [9.38, 8.66, 6.12], [0.18, 2.57, 5.18], [2.36, 2.87, 0.68], [0.84, 1.52, 2.53], [1.53, 8.23, 9.86], [10.31, 3.5, 0.49], [4.97, 4.0, 0.39], [0.44, 7.67, 4.6], [10.21, 3.93, 7.48], [4.7, 4.53, 8.71], [0.8, 0.98, 10.05], [1.91, 10.3, 8.1], [7.07, 9.51, 10.19], [6.26, 1.74, 4.12], [4.8, 4.23, 3.84], [6.62, 10.03, 4.86], [9.47, 10.59, 3.1], [8.31, 3.2, 6.03], [9.27, 6.02, 2.23], [5.41, 8.23, 6.45], [1.37, 5.02, 9.8], [5.93, 1.87, 9.28], [0.67, 10.42, 4.42], [5.0, 9.0, 1.37], [4.96, 0.8, 0.73], [0.78, 1.71, 7.51], [4.17, 9.48, 9.18], [2.3, 8.09, 6.85], [6.43, 6.52, 2.24], [4.69, 2.88, 6.66], [9.23, 2.23, 3.24], [4.6, 10.79, 3.22], [7.51, 4.23, 2.71], [7.04, 10.63, 2.38], [8.63, 7.29, 10.05], [9.42, 0.75, 5.67], [4.64, 5.47, 6.29], [6.73, 5.76, 4.82], [10.68, 6.57, 7.12], [9.02, 1.49, 8.3], [7.02, 10.19, 7.44], [2.84, 1.75, 4.78], [9.2, 6.15, 5.04], [6.04, 6.77, 9.88], [2.74, 10.28, 1.3], [9.55, 9.69, 9.34], [1.18, 5.31, 1.87], [8.52, 0.89, 0.61], [7.78, 4.75, 10.31], [2.45, 4.25, 7.1]], "Si": [[5.12, 5.54, 4.72], [4.32, 10.44, 1.6], [8.54, 10.57, 1.77], [8.56, 8.88, 10.34], [10.18, 7.27, 5.79], [1.68, 0.95, 8.67], [7.54, 6.19, 9.57], [5.92, 9.77, 6.39], [4.07, 4.23, 7.27], [6.16, 0.21, 3.65], [1.2, 8.98, 3.89]], "W": [[1.12, 4.18, 0.5], [10.58, 1.29, 3.89], [7.84, 6.41, 3.36], [2.71, 8.56, 8.56], [9.71, 2.25, 6.85]], "Zn": [[4.56, 2.5, 4.73], [6.64, 0.55, 10.43], [2.24, 8.32, 0.84], [8.67, 9.73, 4.7], [3.17, 10.78, 4.96], [9.74, 0.77, 9.97], [4.58, 7.3, 2.25], [8.84, 9.77, 7.59], [5.5, 6.78, 7.78], [3.64, 7.87, 5.55], [5.39, 8.54, 10.35], [5.68, 4.26, 2.07], [8.71, 5.14, 6.72], [0.9, 5.19, 7.86], [7.73, 3.02, 4.19], [0.13, 6.79, 2.55], [6.27, 3.69, 9.67], [4.78, 1.26, 7.84], [4.14, 2.31, 10.55], [4.15, 5.72, 10.29], [1.68, 0.97, 0.92], [8.69, 4.28, 1.19], [1.94, 2.64, 6.14]]}}, "density": {"method": "The volume that VASP's r²SCAN+rVV10 gave after the learned potential's quench.", "known_error": "It was 4% from the measured density (root mean square) in 45 oxide glasses and dense films.", "g_per_cm3": 4.82}, "thermal_conductivity": {"method": "Calculated by the harmonic theory of Allen and Feldman, in r²SCAN+rVV10 without spin, by our plane-wave PAW DFT code. That relaxed the cell's atoms again at its volume, to 0.003 eV/Å, and found its force constants by perturbation theory, at 500 eV and Γ. They were interpolated to 4×4×4 wavevectors, with the long-ranged forces of the Born charges. A mode's diffusivity sums its couplings to the others by the heat flux, and we gave that sum's delta function a Gaussian's standard deviation of 1.1 meV, which is four spacings of the lower half of the modes. The modes have Bose–Einstein statistics, and the structure is frozen at every temperature. Anharmonicity, the long free paths of sound waves, any electrons' heat and a film's interfaces are left out.", "known_error": "It usually reads low, and it failed its check on films. For about 55 bulk oxide glasses at room temperature, it gave a median 0.8 of the measured value, and 0.65 to 1.1 for eight in ten. About a quarter of those were measured as diffusivities, which we multiplied by our own heat capacities. For 19 oxide and nitride films the median was 0.8 too, but that range was 0.5 to 1.6, and it predicted the changes between one laboratory's films no better than assuming none. In–Zn and In–Ga–Zn oxides read 0.45 to 0.75, and no oxide of Hf or Zr could be checked. Other temperatures are nearly unchecked, and the cold values can be much lower still, as Si₃N₄'s was at 100 K.", "at_300_k_w_per_m_k": 0.588, "along_x_y_and_z_at_300_k_w_per_m_k": [0.509, 0.58, 0.675], "by_temperature_w_per_m_k": {"100 K": 0.356, "150 K": 0.453, "200 K": 0.514, "250 K": 0.557, "300 K": 0.588, "400 K": 0.63, "500 K": 0.655, "600 K": 0.672}}, "dielectric_response": {"method": "Perturbation theory in r²SCAN+rVV10 by our DFT code, on a shifted 2×2×2 mesh, with the ions' part from the harmonic modes at Γ. One soft mode can dominate that part in a cell.", "known_error": "These weren't themselves checked against measurements. In 356 oxide cells both constants were a median 2% above those of a method in VASP, whose static constant erred by about 25% against measured oxides. That one was 1.6 to 1.8 times too high for five of nine films with much La or Zr, and only 0.4 to 0.6 of the four highest measured constants, those of Nb₂O₅, SrTa₂O₆, LaLuO₃ and a bismuth borate.", "electronic_dielectric_constant": 3.27, "static_dielectric_constant": 10.2, "mean_born_charges_e": {"O": -1.86, "Si": 3.3, "W": 5.14, "Zn": 2.16}}, "run_times": ["r²SCAN+rVV10 relaxation, perturbation theory with a field and Allen–Feldman sums in our DFT code (99 atoms): 561 s on 16 vCPUs (AMD EPYC)."]}